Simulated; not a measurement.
{"formula": "Cu2InAlS4", "space_group": "I-4", "property": "point defect", "of": {"defect": "Co on Cu's site", "site": ["Cu", "2a", 0, 0, 0]}, "method": {"name": "DD-RSH-CAM supercell at one k-point, with the atoms held where r²SCAN left them after a search in PBEsol, and corrected for its size", "program": "VASP 6.6.1, with our DFT code for the band gap and the permittivities, and pydefect 0.10.1 for the correction", "known_error": "Only four levels of V to Ni in semiconductors were checked, which were 0.5 eV from measured ones on average and up to 1.2."}, "notes": ["VASP then ran DD-RSH-CAM on six of the defect's structures and on the perfect cell, with the atoms held. Those are the states that were stable in r²SCAN or might become so, with any other spin that lay lowest in PBEsol but that neither of the two could hold, and the hybrid hasn't tested any other charge. The valence-band top is the perfect cell's highest level, moved by r²SCAN's step from its k-point to the true top, and the gap of 2.7 eV is DD-RSH-CAM's by our DFT code. DD-RSH-CAM's share of exact exchange falls from 100% at short range to 14% at long range, which is the inverse of the crystal's electronic permittivity, and is half way between at 0.4 Å. In our tests DD-RSH-CAM gives Cu₂O its measured gap, but makes those of CuCl, CuBr and CuI 0.5 to 0.8 eV too wide.", "Where Co has a partly filled d or f shell, its levels are less sure, since its structures and spins come from semilocal functionals, and a hybrid too can misplace such a shell.", "Only the nearest neighbours are listed, so longer bonds may be left out.", "The remaining notes are on the crystal's structure and ground state.", "r²SCAN puts Cu's and Ag's filled d levels too high, so such a compound's gap is typically 0.6 to 1.1 eV too narrow, and can close."], "caution": "Some of these results are doubtful; see the notes after them.", "values": {"host_band_gap_eV": 2.72, "stable_charges": null, "transition_levels": [{"charges": "+4/+1", "above_valence_band_eV": null, "below_conduction_band_eV": null}, {"charges": "+1/0", "above_valence_band_eV": null, "below_conduction_band_eV": null}]}, "structure": {"cell": {"a": 5.406, "c": 10.805}, "sites": [["Cu", "2a", 0, 0, 0], ["Cu", "2c", 0, 0.5, 0.25], ["In", "2b", 0, 0, 0.5], ["Al", "2d", 0, 0.5, 0.75], ["S", "8g", 0.2319, 0.2399, 0.8674]], "relaxed_in": "r²SCAN", "starting_structure": "a calculated one from the Materials Project"}, "ground_state": {"method": "r²SCAN", "program": "our DFT code", "energy_above_hull_meV_per_atom": 5, "magnetic_order": "none"}, "notes_on_the_results": {"notes": ["Charges from +4 to −2 were calculated, in a supercell of 48 atoms whose images lie 10.1 Å apart. There, at one mean-value k-point, away from Γ, VASP relaxed 34 defect structures with PBEsol, and then, with r²SCAN, the best at each charge that the defect held. A relaxation stops, often at its first step in the second functional, once it is predicted to gain under 4 meV more in the first or 8 meV in the second, and that gain is counted. One that runs out of steps may have up to 50 meV left. The size correction (after Kumagai and Oba) uses a static permittivity of 9.2 to 9.7 by axis. Of two sites it is on the one that is lowest at a charge of +2, by 0.01 eV in PBEsol. Its other charges were started only there, and on another site its levels may differ.", "As the Fermi level rises through the gap, the defect's charge seems to go from +4 to +1, then 0. (+4/+1) isn't settled: at a charge of +3, a further electron may well be held like the one before it, but this method can't show by how much. The charge of +1 may not be stable at all, since the state at a charge of +2 may lie lower. (+1/0) isn't settled: at a charge of 0, a further electron may well be held like the one before it, but this method can't show by how much. It isn't known whether the defect can turn negative.", "Counting from the valence-band top, the study from r²SCAN's energies, in HSE06's gap of 2.1 eV, has (+1/0) at 1.26 eV. That puts (+1/0) 0.80 eV below HSE06's conduction-band bottom.", "At a charge of +1, with three unpaired electrons and 97% of the atoms' spin on one Co, it has 4 S at 2.30 Å, where Cu had 4 S at 2.30 Å. At a charge of +4, with four unpaired electrons and 48% of the atoms' spin on one Co, it has 4 S at 2.26 Å, where Cu had 4 S at 2.30 Å.", "In DD-RSH-CAM some of the charge is in a band at a charge of +2, so that state is left out.", "At a charge of +4, DD-RSH-CAM leaves a force of 0.9 eV/Å, net of any in the perfect cell, on an atom, so that state might gain up to some tenths of an eV by relaxing.", "These further numbers aren't settled. By DD-RSH-CAM's own states, at +4, +2, +1, 0, −1 and −2, (+4/+1) lies 1.28 eV above the valence-band top, and (+1/0) lies 0.08 eV inside the conduction band."]}, "run_times": {"this_property": ["Our DFT code, r²SCAN DFPT permittivity and Born charges with their ground state (8 atoms, 128 k-points, further k-points of its own for the field's response): 34 s on 16 vCPUs (AMD EPYC).", "Our DFT code, RPA@r²SCAN dielectric matrix at one q-point with its ground state (8 atoms, 4 k-points, 659 empty bands, 150 eV screening cutoff): 13 s on 16 vCPUs (AMD EPYC).", "Our DFT code, DD-RSH-CAM single point (8 atoms, 5×5×5 k-mesh): 54 s on 16 vCPUs (AMD EPYC).", "Our DFT code, r²SCAN single point (8 atoms, 75 k-points): 6 s on 4 vCPUs (Intel Xeon 6975P-C).", "Our DFT code, HSE06 single point (8 atoms, 5×5×5 k-mesh): 42 s on 16 vCPUs (AMD EPYC).", "Our DFT code, r²SCAN single point with band energies (8 atoms, 128 k-points, bands at 4 k-points): 8 s on 4 vCPUs (AMD EPYC).", "Our DFT code, r²SCAN DFPT Γ-point phonons, permittivity and Born charges with their ground state (8 atoms, 128 k-points, further k-points of its own for the field's response): 32 s on 16 vCPUs (AMD EPYC 9R45).", "pydefect, finite-size charge corrections, 42 runs: 2 to 3 s each on 4 vCPUs, summing to 1.8 min.", "Its runs, timed or not, include those on the perfect crystal, and the semilocal search for the defect's structures."]}}